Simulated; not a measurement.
{"subject": "Segregation of Mo in place of Sc to the Σ5 (210)[001] symmetric tilt boundary of Al3Sc (L12)", "series": ["Guests in place of Sc at the Σ5 (210)[001] symmetric tilt boundary of Al3Sc (L12), in which the guest changes", "Mo in place of Sc at the grain boundaries of Al3Sc (L12), in which the boundary changes"], "method": "Plane-wave PAW r²SCAN, at a cutoff of 450 eV, with no spin–orbit coupling, zero-point energy or entropy. The periodic cell has 168 sites and one guest for every 1.12 nm² of the boundary, 9.1 Å from its images. Its size is fixed, and its second boundary, whose atoms are held, is 13.2 Å away. The learned potential PET-MAD proposed forms at the boundary from 23 starts. r²SCAN relaxed 2 of those forms, mostly the likeliest to be lowest. The perfect crystal, in a cell of 108 sites, was searched likewise. Throughout, the perfect crystal included, the guest replaces one Sc atom. It may prefer another sort of site, which isn't compared here. A guest beside a vacancy wasn't tried, and a large one may lie lower there. Relaxations ran to 0.015 eV/Å, looser than the program's default, on 3 k-points with a Gaussian smearing of 0.25 eV. Each energy is a single point on 18 k-points, at a smearing of 0.15 eV, with a search for lower electronic states, extrapolated to no smearing. In those the program solves a few k-points and interpolates to the rest, which isn't its default, and the search's trials take a coarser mesh. The other cells' meshes are about as dense. The other methods are such single points on r²SCAN's lowest structures, scaled to their own volume of Al3Sc: PBEsol (300 eV, lengths × 0.9961) and RPBE (300 eV, lengths × 1.0128). Neighbours are an element's atoms up to 1.25 times as far as its nearest. A Bader charge is left out where the program warned that the basins are ill-defined. A segregation energy is a form's energy less that of the guest's lowest form in the perfect crystal, so a negative one means that the boundary binds it. Whether the guest would dissolve or precipitate isn't tested.", "known_errors": "In our tests on 6 cases in conducting compounds, twice the area moved the lowest segregation energy by 0.03 eV on average (3% of the mean size, and at most 0.05 eV), and the change in the work of separation by 0.02 eV on average (2% of the mean size, and at most 0.03 eV). Harder searches on other potentials found a form over 0.05 eV lower, in the bulk or at the boundary, in 1 of 20 random cases, and on the faces in 1 of 20. The wider cells were of NiAl, RuAl and TiN, the searches were in those, ZrN and TaN, and neither had a silicide or an antisite.", "lab_check": "Too few measurements could be compared to pass or fail our segregation energies in conducting compounds. Against the only one, a loosely measured free energy in NiAl, r²SCAN bound the guest too strongly, by 438% of the measured size.", "clean_boundary": {"method": "r²SCAN", "crystal": "L12", "sigma": 5, "disorientation_deg": 36.87, "energy_J_m2": 0.9, "excess_volume_A": 0.41, "work_of_separation_J_m2": 2.28, "roomiest_hole_radius_A": 2.34, "roomiest_hole_radius_in_the_bulk_A": 2.04, "repeat_in_coincidence_cells": 1, "found_by": "A search of 1,721 trials on interatomic potentials, ranked by the learned PET-MAD, varied the grains' slide, the boundary's number of atoms and its repeat, at the crystal's composition. r²SCAN relaxed the lowest candidates, and this is the lowest of those that ended soundly, or the simplest that ties with it. Another form lies within 3% of its energy."}, "in_the_perfect_crystal": [{"form": "in place of Sc", "r²SCAN": {"site_without_the_guest": {"neighbours": "12 Al at a mean 2.89 Å", "Voronoi_volume_A3": 17.1}, "guest_to_neighbours_A": {"Al": [2.84, 2.84, 2.84, 2.84, 2.84, 2.84, 2.84, 2.84, 2.84, 2.84, 2.84, 2.84]}, "guest_Voronoi_volume_A3": 16.2, "largest_move_of_the_host_A": 0.05, "guest_Bader_charge_e": -1.25}}], "at_the_boundary": [{"form": "in place of Sc, 3.0 Å from the plane (the tightest site)", "such_places_per_nm2": 5.36, "r²SCAN": {"site_without_the_guest": {"neighbours": "11 Al at a mean 2.89 Å", "Voronoi_volume_A3": 18.4}, "guest_to_neighbours_A": {"Al": [2.65, 2.74, 2.74, 2.76, 2.76, 2.8, 2.8, 2.84, 2.86, 2.86, 2.9]}, "guest_Voronoi_volume_A3": 16.4, "largest_move_of_the_host_A": 0.21, "segregation_energy_eV": -0.42}}, {"form": "in place of Sc, 1.4 Å from the plane (the roomiest site)", "such_places_per_nm2": 5.36, "r²SCAN": {"site_without_the_guest": {"neighbours": "13 Al at a mean 3.08 Å and 7 Sc at a mean 4.34 Å", "Voronoi_volume_A3": 20.7}, "guest_off_that_site_A": 0.65, "guest_to_neighbours_A": {"Al": [2.61, 2.67, 2.67, 2.7, 2.77, 2.77, 2.82, 2.83, 3.04, 3.04]}, "guest_Voronoi_volume_A3": 17.4, "largest_move_of_the_host_A": 0.4, "segregation_energy_eV": 0.25}}], "lowest_form": {"segregation_energy_eV": {"r²SCAN": -0.42, "PBEsol": -0.39, "RPBE": -0.39}, "agreement": "The methods agree on the sign. In r²SCAN, PBEsol and RPBE the boundary binds the guest. They span 0.03 eV, or 7% of the largest."}, "cohesion": {"method": "The cell is parted at the weakest cut that was found for the clean boundary (others may be as weak) by 13 Å of vacuum, with a dipole correction, and relaxed. The change in the work of separation is the guest's energy on the faces less that in its lowest form at the boundary (Rice and Wang's measure), so a positive one strengthens it and a negative one embrittles it. This is ideal brittle parting, with no plasticity, and it matters only as far as the guest gathers there. r²SCAN relaxed 2 of the potential's forms on the faces.", "lab_check": "Too few measurements could be compared to pass or fail our changes to cohesion in conducting compounds. r²SCAN had the right sign for 0 of 2 guests that mechanical tests find to strengthen NiAl's boundaries, or for 2 of 2 with the guest left where the cut finds it. No other compound was checked.", "with_the_guest_in_its_lowest_form_on_or_just_under_either_face": {"form": "in place of Sc, 2.9 Å beneath the outermost plane of a face that ends in Al", "r²SCAN": {"site_without_the_guest": {"neighbours": "11 Al at a mean 2.88 Å", "Voronoi_volume_A3": 18.4}, "guest_to_neighbours_A": {"Al": [2.67, 2.74, 2.75, 2.76, 2.76, 2.81, 2.81, 2.83, 2.84, 2.9, 2.91]}, "guest_Voronoi_volume_A3": 16.4, "largest_move_of_the_host_A": 0.17, "guest_Bader_charge_e": -1.75, "change_in_work_function_eV": -0.02, "segregation_energy_eV": -0.66}, "change_in_work_of_separation_eV_per_guest": {"r²SCAN": -0.24, "PBEsol": -0.22, "RPBE": -0.19}, "at_this_coverage": {"r²SCAN": {"J_m2": -0.03, "percent_of_the_clean_work": -1.5}}, "agreement": "The methods agree on the sign. In r²SCAN, PBEsol and RPBE it lowers the work of separation of the boundary. They span 0.05 eV, or 21% of the largest."}, "with_the_guest_left_where_that_cut_finds_it": "the same form"}, "structure": {"about": "The lowest form at the boundary, relaxed in r²SCAN, in Å, from the guest outwards. The boundary is normal to z.", "cell": [[12.26, 0.0, 0.0], [0.0, 9.138, 0.0], [0.0, 0.0, 26.415]], "atoms": "Mo 0.00 0.00 0.00; Al 0.00 0.87 -2.50; Al 2.03 -0.95 -1.59; Al -2.03 -0.95 -1.59; Al -2.02 1.77 -0.66; Al 2.02 1.77 -0.66; Al -1.90 0.81 1.90; Al 1.90 0.81 1.90; Al 0.00 -2.77 -0.61; Al 1.94 -1.85 1.00; Al -1.94 -1.85 1.00; Al 0.00 2.63 1.23; Sc 0.00 -1.88 -3.39; Sc 0.00 3.61 -1.54; Sc 4.08 -0.06 0.25; Sc -4.08 -0.06 0.25; Al -2.06 -1.20 3.53; Al 2.07 -1.20 3.52; Sc 0.00 -3.52 2.40; Sc 0.00 1.00 4.16; Al -2.04 2.68 -3.37; Al 2.05 2.68 -3.37; Al -2.05 -0.05 -4.32; Al 2.05 -0.05 -4.32; Al -4.08 0.86 -2.47; Al 4.08 0.86 -2.47; Al -2.04 -3.71 -2.41; Al 2.04 -3.71 -2.41; Al 1.99 3.33 2.99; Al -1.99 3.33 2.99; Al 4.04 -2.82 -0.57; Al -4.04 -2.82 -0.57; Al -2.01 4.53 0.38; Al 2.01 4.53 0.38; Al 4.04 2.65 1.32; Al -4.04 2.65 1.32; Sc 0.00 1.78 -5.22; Al 0.00 -1.92 5.18; Sc 4.08 -1.88 -3.35; Sc -4.08 -1.88 -3.35; Sc -4.07 3.59 -1.49; Sc 4.07 3.59 -1.49; Sc -4.04 1.05 4.07; Sc 4.04 1.05 4.07; Sc -4.03 -3.55 2.35; Sc 4.03 -3.55 2.35; Al -2.04 -3.70 4.52; Al 2.04 -3.69 4.52; Al 0.00 4.51 -4.27; Al 0.00 -0.95 -6.15; Al -2.05 -2.82 -5.16; Al 2.05 -2.82 -5.16; Al 6.13 -0.96 -1.57; Al -2.04 2.60 5.49; Al -6.13 1.77 -0.64; Al 2.04 2.60 5.49; Al -2.05 -0.08 6.12; Al 2.05 -0.08 6.12; Al 6.13 0.94 1.96; Al 6.13 -1.98 0.98; Al -4.08 -1.90 5.17; Al 4.09 -1.90 5.17; Sc 4.09 1.78 -5.22; Sc -4.09 1.78 -5.22; Al -6.13 -1.15 3.45; Al 0.00 1.72 7.09; Al 2.04 3.59 -6.08; Al -2.05 3.59 -6.08; Al 4.09 4.51 -4.25; Al -4.09 4.51 -4.25; Al -4.09 -0.96 -6.13; Al 4.09 -0.96 -6.13; Al -2.04 0.85 -7.11; Al 2.05 0.85 -7.11; Al -6.13 2.69 -3.35; Al 6.13 -0.06 -4.31; Al -6.13 -3.72 -2.39; Al 6.13 4.48 0.39; Al 6.13 3.41 3.02; Sc 0.00 4.48 6.24; Sc 0.00 -3.72 -7.00; Al -2.05 -2.83 7.13; Al 2.05 -2.83 7.13; Sc 0.00 -1.01 7.99; Al -2.04 -1.83 -7.71; Al 2.05 -1.83 -7.71; Al -4.08 1.71 7.06; Al 4.09 1.71 7.06; Al -6.13 -3.62 4.48; Al 0.00 2.65 -8.03; Al -6.13 -2.82 -5.14; Al -6.13 2.57 5.48; Al -6.13 -0.09 6.08; Sc 4.10 4.48 6.22; Sc -4.10 4.48 6.22; Sc -4.09 -3.72 -6.99; Sc 4.09 -3.73 -6.99; Sc -4.09 -1.01 7.99; Sc 4.09 -1.01 7.99; Al 2.05 3.58 8.06; Al -2.05 3.58 8.06; Sc 0.00 -0.28 -9.09; Al 2.04 0.83 8.90; Al -2.04 0.83 8.90; Al 6.13 3.59 -6.08; Al -4.09 2.65 -8.03; Al 4.09 2.65 -8.03; Al -6.13 0.85 -7.10; Al 0.00 -3.74 8.96; Al -6.13 -2.83 7.12; Al -2.04 4.40 -8.70; Al 2.04 4.40 -8.70; Sc -4.09 -0.28 -9.09; Sc 4.09 -0.28 -9.09; Al -6.13 -1.83 -7.71; Al -2.04 1.92 -9.75; Al 2.04 1.92 -9.75; Sc 0.00 2.66 9.85; Al 2.04 -1.91 9.85; Al -2.04 -1.91 9.85; Al -4.09 -3.74 8.95; Al 4.09 -3.74 8.95; Al -2.04 -2.65 -10.18; Al 2.04 -2.65 -10.18; Al -6.13 3.58 8.05; Al 0.00 -0.08 10.75; Al -6.13 0.83 8.89; Sc 4.09 2.66 9.85; Sc -4.09 2.66 9.85; Al -2.04 -0.17 -11.23; Al 2.04 -0.17 -11.23; Al -4.09 -0.08 10.75; Al 4.09 -0.08 10.75; Al -6.13 4.40 -8.70; Sc 0.00 4.29 -10.83; Al -6.13 1.92 -9.75; Al -6.13 -1.91 9.85; Al 2.04 4.49 10.81; Al -2.04 4.49 10.81; Al -2.04 1.73 11.64; Al 2.04 1.73 11.64; Sc 0.00 -2.81 11.71; Al 0.00 -1.92 -11.89; Al -6.13 -2.65 -10.18; Sc -4.09 4.29 -10.83; Sc 4.09 4.29 -10.83; Al 2.04 2.73 -12.22; Al -2.04 2.73 -12.22; Sc -4.09 -2.81 11.71; Sc 4.09 -2.81 11.71; Al -4.09 -1.92 -11.89; Al 4.09 -1.92 -11.89; Al -2.04 -0.99 12.57; Al 2.04 -0.99 12.57; Al -6.13 -0.17 -11.23; Sc 0.00 0.83 -12.94; Al 0.00 3.60 12.63; Al -6.13 4.49 10.80; Al -6.13 1.73 11.64; Al 2.04 -3.73 -12.82; Al -2.05 -3.73 -12.82; Sc -4.09 0.83 -12.94; Sc 4.09 0.83 -12.94; Al -4.09 3.60 12.62; Al 4.09 3.60 12.62; Al -6.13 2.73 -12.22; Al 6.13 -0.99 12.57; Al 6.13 -3.73 -12.82"}, "run_times": ["relaxations with the learned potential PET-MAD, which propose the guest's sites, 3 runs (108 to 168 atoms): 70 to 278 s each on 16 vCPUs (AMD EPYC, Intel Xeon).", "r²SCAN relaxation, 10 runs (108 to 168 atoms): 72 to 385 s each on 8 vCPUs (AMD EPYC).", "r²SCAN single point, with a search for lower electronic states, in the DFT code, 2 runs (108 atoms): 221 to 435 s each on 8 vCPUs (AMD EPYC, Intel Xeon).", "PBEsol stresses of the perfect crystal, for its lattice, in the DFT code (4 atoms): 5 s on 16 vCPUs (AMD EPYC).", "PBEsol single point, with a search for lower electronic states, in the DFT code, 2 runs (108 atoms): 88 to 131 s each on 8 vCPUs (AMD EPYC).", "RPBE stresses of the perfect crystal, for its lattice, in the DFT code (4 atoms): 5 s on 16 vCPUs (AMD EPYC).", "RPBE single point, with a search for lower electronic states, in the DFT code, 2 runs (108 atoms): 125 to 130 s each on 8 vCPUs (AMD EPYC).", "r²SCAN single point, with a search for lower electronic states, in the DFT code, 5 runs (168 atoms): 33 to 50 s each on one H200.", "PBEsol single point, with a search for lower electronic states, in the DFT code, 4 runs (168 atoms): 16 to 26 s each on one H200.", "RPBE single point, with a search for lower electronic states, in the DFT code, 3 runs (168 atoms): 22 to 25 s each on one H200.", "RPBE single point, with a search for lower electronic states, in the DFT code (168 atoms): 23 s on one H100."]}